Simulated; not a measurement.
{"material": "amorphous Al₂SiO₅", "defect": "N in place of O", "method": "These results are calculated by density functional theory, in the hybrid HSE06 unless a key names another functional. The film is modelled by 6 periodic cells, with no surface, which were chosen from 8 for a low energy, a wide gap and few dangling bonds. First the learned potential PET-MAD-S 1.6 quenched them from the melt at about 70 K/ps, with springs to keep hot anions from pairing. r²SCAN then aged each by keeping whichever of over 100 local disturbances lowered it, and r²SCAN+rVV10 relaxed it to zero stress. Plain r²SCAN then relaxed its atoms once more. Each site is a random O atom of a cell. The film only relaxes about the defect, and isn't melted or annealed with it, so an impurity that was there during growth may be bonded otherwise. Our plane-wave PAW DFT code relaxed each charge at fixed volume and spin, first in r²SCAN (500 eV) from distorted starts and from the neighbouring charges' structures, and then in HSE06 (450 eV) from the best of those, at the k-point (¼, ¼, ¼), with Γ too for the band edges. Spin–orbit coupling and zero-point motion are left out. Charged cells have Kumagai and Oba's correction, and vertical levels that of Gake et al., both in our own code, with the film's dielectric constants from perturbation theory in r²SCAN, at Γ in one to three of its cells.", "known_error": "In our tests, mostly on vacancies, H and main-group guests in oxides and nitrides, a site's thermodynamic level in HSE06 moved by 0.05 eV in VASP at the same structures (root mean square), by 0.2 in a cell four times as large, and by 0.2 with 60% more starts, which moved a mean of six sites by 0.1. Most hardly moved, and a few by 1 eV or more. Those starts moved HSE06's vertical levels by 0.4 eV, and formation energies in both HSE06 and r²SCAN by 0.2, apart from two sites in Si₃N₄. Where we compared them, HSE06's gaps of such cells lay from about 1.5 eV under measured ones (SiO₂ and AlN) to about 1 over (Nb₂O₅), so whether a level near an edge is in a real film's gap isn't settled.", "check_against_measurements": "In HSE06, eleven vertical levels in amorphous oxides were 0.9 eV from measured absorption, photoemission and detrapping energies (root mean square), which misses our bar of 0.6, though an absorption also has the attraction that these leave out. The error in a change was 1.2 eV, against 2.1 for predicting none. HSE06's thermodynamic levels in two silicate glasses failed against redox potentials in melts: under 80% of pairs were in order, and changes were worse than predicting none. A melt compensates each charge and these cells don't, and the errors follow the defect's charge, by about 1 eV for each unit.", "warnings": ["Some of these results are doubtful; see the notes after them."], "definitions": "A level is the Fermi level at which two relaxed charges are equal in energy, whatever barrier lies between them. A vertical level keeps the atoms of its first charge, and has no attraction between electron and hole. Each method's edges are its own highest filled and lowest empty levels of the same cell with nothing added. They can be tail states, and they and the film's own traps can lie on the miscoordinated atoms that a fast quench leaves. U is the level at which a charge gains an electron less that at which it loses one. It is given only at sites where every carrier is on or beside the defect, so its mean needn't be the difference of the mean levels. A carrier counts as spread if under about half of it lies in a sphere of 15 atoms' volume. So small a cell can't hold a shallow, hydrogen-like state. A state with no unpaired electron is spin-restricted. Each method has its own state of each charge, which is the lowest that it found, except that one with a spread carrier has to be 0.7 eV lower to count, and one with a carrier trapped elsewhere 0.5 eV. Charges that weren't tried can be lower, as the film itself can trap further carriers. A bond is any contact within 0.45 Å of the covalent radii's sum that no third atom bridges at over 80°. Formation energies have the Fermi level at the method's own valence edge, and exchange atoms with N₂ molecules and O₂ molecules. They leave out what the glass itself gained, where undoing the defect shows a gain. An atom's spin or share is that in its Voronoi cell.", "charges_tried": ["+1", "0", "−1"], "site": "6 of 6", "place_angstrom": [0.85, 1.13, 5.23], "bonds_of_the_O_that_was_there_in_r2scan": "Al at 1.71, Al at 1.75, Al at 1.84 Å", "the_host_cells_atoms_by_number_of_bonds_in_r2scan": {"Al": {"4": 16, "5": 12}, "O": {"2": 30, "3": 40}, "Si": {"4": 14}}, "structure_before_relaxing_made_from_the_r2scan_host": {"lattice_angstrom": [[10.756, -0.027, -0.294], [-0.025, 11.6, -0.233], [-0.302, -0.238, 11.063]], "positions_angstrom": {"Al1": [3.7, 5.44, 9.63], "Al2": [6.23, 11.25, 5.33], "Al3": [1.6, 9.46, 2.93], "Al4": [10.2, 5.68, 7.86], "Al5": [1.47, 8.46, 7.43], "Al6": [0.37, 2.88, 9.09], "Al7": [8.28, 5.24, 5.98], "Al8": [6.31, 8.05, 1.37], "Al9": [2.16, 4.86, 0.36], "Al10": [10.16, 1.67, 4.22], "Al11": [3.55, 9.55, 9.63], "Al12": [0.6, 6.33, 2.18], "Al13": [4.52, 2.44, 5.74], "Al14": [3.62, 1.54, 2.77], "Al15": [4.08, 5.71, 5.46], "Al16": [8.96, 6.62, -0.29], "Al17": [0.92, 7.25, 9.82], "Al18": [1.61, 6.89, 4.69], "Al19": [8.89, 1.44, 1.36], "Al20": [6.4, 11.24, 2.11], "Al21": [2.3, 0.08, 4.79], "Al22": [10.54, 3.34, 0.12], "Al23": [7.59, 9.15, 4.2], "Al24": [10.59, 11.25, 8.12], "Al25": [3.98, 10.25, 1.8], "Al26": [8.38, 6.52, 2.61], "Al27": [1.57, 1.5, 6.78], "Al28": [7.94, 3.71, 8.82], "O29": [10.15, 5.16, 5.93], "O30": [2.06, 5.95, 10.19], "O31": [6.15, 1.55, 5.4], "O32": [7.86, 4.78, 10.47], "O33": [4.34, 1.95, 10.14], "O34": [0.55, 1.34, 8.21], "O35": [8.7, 1.38, 5.02], "O36": [7.33, 5.46, 1.78], "O37": [0.73, 4.38, 8.18], "O38": [0.91, 10.24, 4.43], "O39": [10.05, 0.82, 2.66], "O40": [5.68, 9.67, 1.6], "O41": [4.01, 2.84, 1.74], "O42": [4.5, 1.97, 7.45], "O43": [2.85, 10.75, 3.15], "O44": [10.93, 9.98, 6.81], "O45": [7.53, 3.79, 5.47], "O46": [6.48, 8.93, 5.52], "O47": [2.91, 9.05, 6.61], "O48": [7.57, 0.45, 1.4], "O49": [0.72, 5.58, 3.87], "O50": [8.55, 4.98, 7.77], "O51": [9.98, 6.33, 9.64], "O52": [4.97, 8.73, 10.13], "O53": [4.62, 10.82, 5.7], "O54": [7.49, 8.03, 2.77], "O55": [8.89, 5.62, 3.96], "O56": [4.78, 0.3, 2.25], "O57": [3.07, 10.34, 0.15], "O58": [0.81, 10.67, 1.45], "O59": [1.17, 3.09, 10.63], "O60": [0.91, 8.56, 0.13], "O61": [3.37, 6.75, 4.04], "O62": [2.13, 3.08, 6.52], "O63": [3.39, 4.72, 8.12], "O64": [10.51, 1.47, 0.44], "O65": [7.72, 6.84, 6.01], "O66": [2.46, 0.01, 6.62], "O67": [9.64, 6.78, 1.37], "O68": [3.65, 4.31, 11.01], "O69": [7.4, 7.72, -0.21], "O70": [4.5, 4.09, 5.25], "O71": [9.25, 9.3, 4.67], "O72": [5.19, 6.23, 9.57], "O73": [7.98, 2.1, 7.43], "O74": [9.51, 3.05, 9.51], "O75": [3.52, 1.48, 4.55], "O76": [1.89, 1.41, 2.39], "O77": [8.84, 3.21, 1.08], "O78": [2.42, 6.11, 1.73], "O79": [3.88, 10.71, 8.41], "O80": [5.09, 6.79, 6.32], "O81": [6.61, 7.99, 8.13], "O82": [2.16, 8.56, 9.12], "O83": [0.73, 8.02, 5.75], "O84": [0.52, 7.11, 8.06], "O85": [2.28, 5.75, 6.07], "O86": [10.27, 3.33, 3.86], "O87": [9.01, 0.02, 8.82], "O88": [6.41, 0.77, 9.01], "O89": [6.9, 10.75, 3.74], "O90": [5.02, 6.96, 1.79], "O91": [0.49, 4.81, 1.18], "O92": [7.39, 11.21, 6.59], "O93": [6.25, 3.36, 8.94], "O94": [0.96, 7.85, 3.17], "O95": [6.31, 3.35, 0.64], "O96": [0.62, 10.74, 9.84], "O97": [3.12, 8.65, 2.15], "Si98": [3.58, 10.49, 6.85], "Si99": [-0.05, 9.46, 5.51], "Si100": [6.43, 7.64, 6.51], "Si101": [3.56, 7.09, 2.4], "Si102": [1.43, 10.06, -0.04], "Si103": [7.59, 4.28, 0.76], "Si104": [5.33, 2.02, 8.82], "Si105": [2.13, 4.52, 7.2], "Si106": [0.58, 0.71, 1.92], "Si107": [10.25, 4.82, 4.34], "Si108": [7.6, 2.24, 5.79], "Si109": [7.7, 0.53, 8.07], "Si110": [5.96, 7.61, 9.55], "Si111": [4.73, 3.16, 0.37], "N112": [0.85, 1.13, 5.23]}}, "gap_in_hse06_ev": 5.57, "gap_in_r2scan_ev": 4.43, "levels": [{"charges": "+1/0", "above_valence_edge_in_hse06_ev": 1.33, "below_conduction_edge_in_hse06_ev": 4.24, "above_valence_edge_in_r2scan_ev": 0.23}, {"charges": "0/−1", "above_valence_edge_in_hse06_ev": 2.79, "below_conduction_edge_in_hse06_ev": 2.78, "above_valence_edge_in_r2scan_ev": 1.99}], "vertical_levels": [{"from_charge": "0", "to_charge": "−1", "above_valence_edge_in_hse06_ev": 4.6, "below_conduction_edge_in_hse06_ev": 0.97}, {"from_charge": "−1", "to_charge": "0", "above_valence_edge_in_hse06_ev": 1.32, "below_conduction_edge_in_hse06_ev": 4.25}], "u_by_charge_in_hse06_ev": {"0": 1.46}, "states_in_hse06": [{"charge": "+1", "unpaired_electrons": 0, "carriers": "on or beside the defect", "lowest_of_the_charges_tried_at_fermi_levels": "below 1.33 eV", "formation_energy_in_hse06_ev": 4.02, "formation_energy_in_r2scan_ev": 5.04, "correction_included_in_hse06_ev": 0.22, "bonds_of_the_added_N": "O at 1.49, Al at 1.85, Al at 1.90, Al at 2.05 Å", "new_bonds_between_anions": ["O38–N112 at 1.49 Å"], "other_minima": [{"uncorrected_energy_over_this_in_hse06_ev": 1.06, "unpaired_electrons": 2, "carriers": "some trapped elsewhere in the film"}], "unpaired_electrons_tried_in_either_method": [0, 2], "starts": {"HSE06": 2, "r²SCAN": 12}, "largest_force_ev_per_angstrom": 0.035, "relaxed_positions_of_atoms_that_moved_over_0.15_angstrom": {"Al3": [1.6, 9.47, 2.68], "Al5": [1.46, 8.63, 7.54], "Al10": [10.29, 1.57, 4.2], "Al11": [3.69, 9.63, 9.71], "Al13": [4.72, 2.51, 5.69], "Al21": [2.93, 0.04, 4.98], "Al24": [10.52, 11.32, 8.28], "Al27": [1.48, 1.33, 6.8], "O29": [10.12, 5.38, 5.91], "O33": [4.3, 2.06, 10.03], "O35": [8.84, 1.3, 5.03], "O38": [0.55, 10.76, 4.72], "O43": [2.83, 10.58, 3.34], "O44": [10.89, 10.03, 7.01], "O47": [3.02, 9.05, 6.89], "O53": [4.5, 10.86, 5.61], "O55": [8.87, 5.39, 3.89], "O62": [1.95, 2.95, 6.48], "O65": [7.53, 6.77, 5.84], "O66": [2.57, 0.0, 6.84], "O71": [9.19, 9.21, 4.86], "O75": [3.69, 1.56, 4.51], "O79": [4.21, 10.72, 8.48], "O80": [4.94, 6.84, 6.36], "O82": [2.05, 8.89, 9.33], "O83": [0.85, 8.29, 5.76], "O86": [10.57, 3.27, 4.16], "O92": [7.26, 11.16, 6.7], "O96": [0.61, 10.89, 9.98], "Si98": [3.69, 10.49, 7.0], "Si99": [-0.15, 9.62, 5.71], "Si102": [1.59, 9.99, -0.23], "Si108": [7.72, 2.15, 5.78], "N112": [0.96, 0.59, 5.12]}}, {"charge": "0", "unpaired_electrons": 1, "carriers": "on or beside the defect", "lowest_of_the_charges_tried_at_fermi_levels": "above 1.33 eV and below 2.79 eV", "formation_energy_in_hse06_ev": 5.35, "formation_energy_in_r2scan_ev": 5.27, "bonds_of_the_added_N": "Al at 1.80, Al at 1.83, Al at 1.94 Å", "atoms_with_most_spin": [{"atom": "N112", "spin": 0.86}], "unpaired_electrons_tried_in_either_method": [1], "starts": {"HSE06": 2, "r²SCAN": 12}, "largest_force_ev_per_angstrom": 0.027, "relaxed_positions_of_atoms_that_moved_over_0.15_angstrom": {"Al13": [4.72, 2.52, 5.7], "Al21": [2.82, 0.12, 4.93], "O35": [8.85, 1.25, 5.09], "O38": [0.68, 10.21, 4.4], "O42": [4.64, 1.97, 7.38], "O45": [7.67, 3.69, 5.48], "O53": [4.47, 10.9, 5.55], "O65": [7.51, 6.74, 5.92], "O66": [2.52, 0.01, 6.8], "O71": [9.12, 9.14, 4.84], "O75": [3.74, 1.6, 4.49], "O76": [1.98, 1.46, 2.25], "O79": [4.12, 10.55, 8.38], "O80": [4.92, 6.86, 6.42], "O86": [10.35, 3.29, 4.02], "O92": [7.21, 11.16, 6.67], "Si108": [7.73, 2.14, 5.8], "N112": [1.12, 1.04, 5.09]}}, {"charge": "−1", "unpaired_electrons": 0, "lowest_of_the_charges_tried_at_fermi_levels": "above 2.79 eV", "formation_energy_in_hse06_ev": 8.15, "formation_energy_in_r2scan_ev": 7.27, "correction_included_in_hse06_ev": 0.29, "bonds_of_the_added_N": "Al at 1.71, Al at 1.74, Al at 1.82 Å", "unpaired_electrons_tried_in_either_method": [0], "starts": {"HSE06": 1, "r²SCAN": 8}, "largest_force_ev_per_angstrom": 0.013, "relaxed_positions_of_atoms_that_moved_over_0.15_angstrom": {"Al2": [6.16, 11.41, 5.26], "Al13": [4.32, 2.47, 5.81], "Al21": [2.15, 0.13, 4.78], "O31": [6.01, 1.64, 5.4], "O35": [8.45, 1.53, 4.77], "O45": [7.41, 3.91, 5.5], "O62": [2.31, 3.0, 6.6], "O65": [7.84, 6.87, 6.23], "O86": [10.1, 3.37, 3.73], "Si108": [7.47, 2.35, 5.71], "N112": [0.69, 1.09, 5.26]}}], "notes_on_the_results": {"warnings": ["HSE06 often shares a hole between two O in silica, as at five of our six sites of Al there, where spin resonance finds it on one."]}}